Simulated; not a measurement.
{"formula": "DyAl3Cl12", "space_group": "P3_112", "property": "point defect", "of": {"defect": "O on Cl's site", "site": ["Cl", "6c", 0.2796, 0.1297, 0.3849]}, "method": {"name": "r²SCAN+rVV10 supercell at one k-point, searched from several starting structures in PBEsol, corrected for its size, and set against HSE06's band edges", "program": "VASP 6.6.1, with our DFT code for the band edges and the permittivity, and pydefect 0.10.1 for the correction", "known_error": "Twenty-four acceptors' levels were 0.26 eV from measured ones on average, and mostly too deep; formation energies were 0.5 eV off for Schottky and Frenkel pairs, nearly all in halides, and a like calculation of neutral oxygen vacancies was 0.8 eV off."}, "notes": ["The remaining notes are on the crystal's structure and ground state.", "Dy is calculated as trivalent, with its 4f electrons held in the core, so their moment and levels are left out. Its PAW file is pslibrary's, regenerated with an added f projector that was set by agreement with VASP.", "The gap in r²SCAN+rVV10 is usually too narrow, but the 4f levels that are left out, above all Pr's and Tb's, can really lie inside a wide gap, and make the real one narrower still."], "caution": "Some of these results are doubtful; see the notes after them.", "structure": {"cell": {"a": 10.331, "c": 15.305}, "sites": [["Dy", "3a", 0.1689, 0.8311, "1/3"], ["Al", "3b", 0.9286, 0.0714, "5/6"], ["Al", "6c", 0.0305, 0.4434, 0.2653], ["Cl", "6c", 0.0092, 0.1754, 0.5147], ["Cl", "6c", 0.0208, 0.4775, 0.6087], ["Cl", "6c", 0.1589, 0.3401, 0.2846], ["Cl", "6c", 0.1616, 0.5028, 0.8041], ["Cl", "6c", 0.2796, 0.1297, 0.3849], ["Cl", "6c", 0.5007, 0.1808, 0.8753]], "relaxed_in": "r²SCAN+rVV10", "starting_structure": "a measured one from the Crystallography Open Database"}, "values": {"host_band_gap_eV": 5.7, "stable_charges": [1, 0, -1], "transition_levels": [{"charges": "+1/0", "above_valence_band_eV": 0.47, "below_conduction_band_eV": 5.23}, {"charges": "0/-1", "above_valence_band_eV": 1.24, "below_conduction_band_eV": 4.47}], "formation_energy_with_fermi_level_at_valence_band_top_eV": {"+1": 2.42, "0": 2.89, "-1": 4.13}, "formation_energy_with_fermi_level_in_mid_gap_eV": 1.27, "growth_for_these_energies": {"favours_the_defect": "most", "chemical_potentials_from_elements_at_0_K_eV": {"O": -3.07, "Cl": -1.2}, "in_equilibrium_with": ["the phases into which the crystal would decompose, in its place", "Cl₂ gas at 1000 K and 1 bar", "solid AlCl₃ from the Materials Project", "solid Al₂O₃ from the Materials Project"]}, "unpaired_electrons": {"+1": 0, "0": 1, "-1": 0}, "capture_of_a_carrier": {"charge_before": 0, "captures": "electron", "zero_phonon_line_eV": 4.47, "relaxation_energy_eV": 1.32, "mean_phonon_energy_meV": 38, "huang_rhys_factor": 35.1, "classical_barrier_to_nonradiative_capture_eV": 1.88, "emission_peak_if_radiative_eV": 3.15, "emission_width_at_300_K_eV": 0.66}}, "ground_state": {"method": "r²SCAN+rVV10", "program": "our DFT code", "energy_above_hull_meV_per_atom": 39, "magnetic_order_without_4f_moments": "none"}, "notes_on_the_results": {"notes": ["Charges from +1 to −1 were calculated, in a supercell of 48 atoms whose images lie 10.3 Å apart. There, at one mean-value k-point, away from Γ, VASP relaxed twelve defect structures with PBEsol, and then, with r²SCAN+rVV10, the best at each charge that the defect held. A relaxation stops, often at its first step in the second functional, once it is predicted to gain under 4 meV more in the first or 8 meV in the second, and that gain is counted. One that runs out of steps may have up to 50 meV left. The size correction (after Kumagai and Oba) uses a static permittivity taken as 3.9. In our DFT code's perturbation theory with r²SCAN a polar vibration is too near zero in frequency to fix the permittivity, and that vibration is taken as real and very soft. Of three sites it is on the one that is lowest at a charge of −1, by 0.01 and 0.38 eV in PBEsol. Its other charges were started only there, and on another site its levels may differ. Of the six sites that Cl has, only three were calculated.", "Aligned by the mean electrostatic potential, HSE06's valence-band top lies 0.61 eV below r²SCAN+rVV10's, and its conduction-band bottom 0.33 eV above r²SCAN+rVV10's, whose gap is 4.76 eV with the supercell's settings. The 4f electrons of Dy are held in the core, so any band edge, level or trapping that they would bring is left out. Unless it is said below, a deep level stays put while those edges move, so its depth changes by that edge's shift.", "At a charge of −1, it has 1 Al at 1.69 Å and 1 Dy at 2.01 Å, where Cl had 1 Al at 2.15 Å and 1 Dy at 2.81 Å, and lies 0.8 Å off the site. At a charge of 0, with one unpaired electron and 81% of the atoms' spin on one O and one Cl, it has 1 Al at 1.72 Å and 1 Dy at 2.14 Å, where Cl had 1 Al at 2.15 Å and 1 Dy at 2.81 Å, and lies 1.2 Å off the site. At a charge of +1, it has 1 Al at 1.73 Å, 1 Cl at 1.98 Å and 1 Dy at 2.26 Å, where Cl had 1 Al at 2.15 Å and 1 Dy at 2.81 Å, and lies 2.0 Å off the site, and 4 Cl atoms have moved 0.7 to 0.8 Å off their sites, and two Cl have formed a bond of 2.37 Å.", "The competing phases have Dy only as trivalent, so a real phase with another valence could raise the defect's least cost. These energies put the crystal 39 meV per atom above its competing phases of other formulas, so it is taken as level with them, which narrows the chemical potentials' range or fixes them.", "At a charge of 0 the defect can capture an electron from the conduction-band bottom, which frees 4.47 eV. The atoms then move, by 7.6 amu^½ Å in mass-weighted distance, and give 1.32 eV to phonons, so the emission peaks at 3.15 eV. Of that relaxation, 0.24 eV is the correction for the cell's size, mostly for the ions' polarisation beyond it. The motion and its forces are only those within the cell. By the forces that set off that motion, the phonons' mean energy is 38 meV, and so the Huang–Rhys factor is 35. That makes the band 0.52 eV wide at half its height in the cold, and 0.66 eV at 300 K. The two states' parabolas cross 1.9 eV up, which is the classical barrier to capture without light. Any error in HSE06's gap passes into these energies. Stiff modes rule the phonons' mean energy, so the Huang–Rhys factor is a lower bound. The electron is taken from its band's edge, though by this method it first traps itself in this crystal, by 0.53 eV, which would lower the zero-phonon line by as much. In our tests in GaN, this method's emission peaks were 0.15 to 0.9 eV too low.", "Cl₂ and O₂ are taken as no richer than at 1000 K and 1 bar, and all else is at 0 K. With the Fermi level less than 1.58 eV below the conduction-band bottom its energy is below zero, so it would form until it had pushed the Fermi level back.", "The level (+1/0) lies inside r²SCAN's own valence band, and would leave the gap if it moved with that edge to HSE06's. By this method, the last hole at a charge of +1 is bound hardly more deeply, if at all, than one that traps itself in the perfect crystal, which gains 1.08 eV with its self-interaction avoided. So it may belong or pass to the host, and that charge may not be stable. At a charge of +1 it has moved so far that it is really an interstitial beside a vacancy. Only the nearest neighbours are listed, so longer bonds may be left out. HSE06 often makes so wide a gap too narrow, by a few tenths of an eV or, in the widest, by over 2 eV, so levels may lie further from one edge or both than is given, and one just inside the true gap may be missed. The edges' error also passes into the formation energies of charged states, and of those with a shallow or localised carrier.", "The remaining notes are on the crystal's structure and ground state.", "Its volume ends 5% smaller than in the measured structure from which it began. The calculation leaves out thermal and zero-point expansion."]}, "run_times": {"this_property": ["Our DFT code, r²SCAN single point (48 atoms, 12 k-points): 48 s on 4 vCPUs (AMD EPYC).", "Our DFT code, r²SCAN single point (48 atoms, 48 k-points): 26 s on 16 vCPUs (AMD EPYC).", "Our DFT code, r²SCAN single point with band energies, 3 runs (48 atoms): from 18 s (12 k-points, bands at 3 k-points) to 33 s (12 k-points, bands at 18 k-points) on 16 vCPUs (AMD EPYC), summing to 70 s.", "Our DFT code, HSE06 single point (48 atoms, 3 k-points): 2.0 min on 32 vCPUs (AMD EPYC).", "Our DFT code, r²SCAN DFPT Γ-point phonons, permittivity and Born charges with their ground state (48 atoms, 12 k-points): 90 min on 16 vCPUs (AMD EPYC).", "pydefect, finite-size charge corrections, 13 runs: 2 s each on 4 vCPUs (AMD EPYC), summing to 26 s.", "Its runs, timed or not, include those on the perfect crystal, and any on an element, but not those behind its hull of competing phases."]}}